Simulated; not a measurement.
{"formula": "Ru5Ir", "space_group": "Cm", "property": "optical response and colour of a metal", "method": {"name": "r²SCAN", "program": "dft", "known_error": "In our tests on 21 metals, its reflectance near 633 nm missed the measured one by 4 percentage points in the median, but by 19 to 28 in copper, TiN and AuAl₂, and in an earlier test by 38 in VN."}, "notes": ["The spectrum is that of independent particles, without local fields or spin–orbit coupling. The free electrons' damping isn't calculated, but taken as 0.1 eV. The transitions between bands are smeared by 0.1 eV, and their lifetimes, which would smooth peaks and dips, are left out.", "A reflectance is a flat surface's at normal incidence, and the colour is that of its mirror reflection in daylight. They and ε are means over polarisations. The film is free-standing and has that mean ε, and the sunlight is AM1.5G. The sphere is far smaller than the wavelength, and a value for a range is a mean over photon energy. The dip is the lowest clear local minimum from 390 to 750 nm, and its place is only rough.", "The lowest plasmon is taken as the first energy at which ε₁ rises through zero with an ε₂ under 2, or under 5 if that zero is sharp. The strongest peak of energy loss can lie far higher. Over 8 eV ε₁ often grazes zero, so the plasmon can be many eV wide, and another zero could have counted. Its energy hasn't been tested against measurement."], "caution": "The crystal's structure or ground state is in some doubt; see the notes after the results.", "values": {"unscreened_plasma_energy_of_free_electrons_eV": 8.14, "least_unscreened_plasma_energy_over_polarisations_eV": 7.6, "polarisation_of_plasmon_and_onset": "in the direction in which the crystal conducts best", "lowest_plasmon_eV": 10.2, "interband_onset_eV": null, "reflectance_percent": {"450 nm": 73, "550 nm": 70, "633 nm": 67, "650 nm": 66}, "permittivity_at_633_nm": {"ε1": 9.2, "ε2": 53}, "dip_in_reflectance": {"wavelength_nm": 720, "reflectance_percent": 65}, "interband_ε2": {"0.5 eV": 46, "0.75 eV": 42, "1 eV": 44, "1.25 eV": 33, "1.5 eV": 39, "2 eV": 53, "3 eV": 33, "5 eV": 9.2}, "colour_CIELAB": {"L*": 87, "a*": -2, "b*": -2, "C*": 3}, "sunlight_absorbed_by_an_opaque_piece_percent": 28, "daylight_through_a_10_nm_film_percent": 6, "width_of_hyperbolic_range_eV": 0.0, "absorption_of_a_small_sphere_in_water_um2_per_um3": {"400 to 700 nm": 5.4, "700 to 1350 nm": 3.1}, "mean_interband_ε2_from_800_to_2500_nm": 39}, "structure": {"cell": {"a": 9.759, "b": 2.709, "c": 6.353, "beta": 103.58}, "sites": [["Ru", "2a", 0, 0, 0], ["Ru", "2a", 0.0551, 0, 0.6084], ["Ru", "2a", 0.334, 0, 0.6642], ["Ru", "2a", 0.3898, 0, 0.2795], ["Ru", "2a", 0.6667, 0, 0.334], ["Ir", "2a", 0.7227, 0, 0.9439]], "relaxed_in": "r²SCAN", "starting_structure": "a calculated one from the Alexandria database"}, "ground_state": {"method": "r²SCAN", "program": "dft", "energy_above_hull_meV_per_atom": 6, "magnetic_order": "none"}, "notes_on_the_results": {"notes": ["The free electrons' plasma energy is 8.14 eV (8.5 at 23° from a, 8.2 along b and 7.6 at 37° from c). The plasmon is given for light polarised in the direction in which the crystal conducts best. With the transitions between bands, the lowest plasmon lies at 10.20 eV, where that polarisation's ε₁ rises through zero and ε₂, with the free electrons' part, is 1.2.", "Up to 8 eV, the mean ε₂ of the transitions between bands has a local peak of 59 at 2.3 eV. For light polarised in the direction in which the crystal conducts best, the ε₂ of the transitions between bands is already over 1 at 0.3 eV, the lowest energy that is looked at, so no onset is given. A clear window, in which it stays under 1 just above the plasmon, is looked for only where the plasmon lies under 5 eV.", "At 633 nm, by axis, ε is −12 + 48i at 29° from a, 20 + 55i along b and 20 + 55i at 42° from c. Depending on the polarisation, the reflectance runs from 65 to 71%, a contrast of 5 points by the unrounded values.", "The absorption of a small sphere of it in water has no strong, clear peak between 0.5 and 5 eV, but rises to 31 μm² per μm³ by 5 eV. The sphere's plasmon needs ε₁ near −3.5 and a small ε₂.", "From 1.23 eV to 2.31 eV, ε₁ is negative for one polarisation and positive for another. But to count as hyperbolic it has to be larger in size than ε₂ in both, and no such range is 0.05 eV wide. Within that stretch it comes nearest at 1.54 eV, where ε is −18 + 45i at 29° from a and 15 + 40i along b.", "The remaining notes are on the crystal's structure and ground state.", "Another structure of this formula, one from Alexandria in space group P-62m, lies 6 meV per atom below the crystal."]}, "run_times": {"this_property": ["r²SCAN single point with independent-particle optics (6 atoms, 768 k-points, 384-point k-mesh for the optics, 109 bands, k·p interpolation between the k-points): 4.5 min on 4 vCPUs (Intel Xeon)."]}}